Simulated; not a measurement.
{"formula": "La2ScTaO7", "space_group": "Imma", "property": "spin–orbit splittings at the band edges", "method": {"name": "r²SCAN with spin–orbit coupling", "program": "dft", "known_error": "In our tests on 11 semiconductors with no atom heavier than tellurium, r²SCAN's split-off energies were typically 5% under the measured ones (in Carrier and Wei, arXiv:cond-mat/0403409), while its gaps are usually too narrow, and its spin splittings have had only one test against measurement (Sakano et al., arXiv:1205.3005)."}, "notes": ["The bands, and so the gap, were made self-consistent with spin–orbit coupling, with no atom moved.", "The crystal has an inversion, which with time reversal keeps every level twofold, so no band's spins are split.", "Coordinates of k are in the reciprocal axes of the conventional cell.", "The remaining notes are on the crystal's structure and ground state.", "In a wide-gap oxide of Ti, V, Nb, Ta, Mo or W, the gap in r²SCAN is typically 0 to 15% below the measured edge of absorption, by our tests."], "values": {"r²SCAN_gap_without_the_coupling_eV": 3.97, "r²SCAN_gap_with_the_coupling_eV": 3.89, "valence_top_at": "zone-boundary point k = (0, 0, 1)", "conduction_bottom_at": "Γ", "valence_spin_splitting_meV": 0, "valence_spin_splitting_coefficient_α_eV_Å": 0, "conduction_spin_splitting_meV": 0, "conduction_spin_splitting_coefficient_α_eV_Å": 0}, "structure": {"cell": {"a": 7.511, "b": 7.59, "c": 10.667}, "sites": [["La", "4a", 0, 0, 0], ["La", "4c", 0.25, 0.25, 0.25], ["Sc", "4d", 0.25, 0.25, 0.75], ["Ta", "4b", 0, 0, 0.5], ["O", "4e", 0, 0.25, 0.1281], ["O", "4e", 0, 0.25, 0.4371], ["O", "4e", 0, 0.25, 0.8415], ["O", "16j", 0.1931, 0.0375, 0.624]], "relaxed_in": "r²SCAN", "starting_structure": "a guess, made by putting other elements into another crystal's structure, and relaxing or resizing it with learned potentials"}, "ground_state": {"method": "r²SCAN", "program": "dft", "energy_above_hull_meV_per_atom": 0, "magnetic_order": "none"}, "notes_on_the_results": {"notes": ["Without the coupling, neither edge is a threefold level that lies clear of the other bands, so no split-off energy is given."]}, "run_times": {"this_property": ["r²SCAN+SOC single point with band energies (22 atoms, 3×3×3 k-mesh, with a search for the band edges over many further k-points): 18 s on 16 vCPUs (AMD EPYC)."]}}